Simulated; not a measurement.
{"formula": "Sr2MgCu3As4", "space_group": "P-4m2", "property": "orbital make-up of the electronic states", "method": {"name": "r²SCAN, with Löwdin's projections of the states", "program": "our DFT code", "known_error": "In our tests on 61 crystals, our DFT code and VASP agreed within 0.05 eV on a centre and 1 point on a share nine times in ten, but another choice of orbitals often changes a share by 10 to 60% of itself, and typically moves a centre by 0.1 eV, or by 0.3 for an early metal's d and 0.7 for a metal's p."}, "notes": ["Our DFT code projects the states on free atoms' orbitals, made orthogonal by Löwdin's method, and our own script averages over energy, so counts and shares are approximate.", "A shell's centre is the mean energy of the middle 80% of its filled states, over all its element's atoms, and its marks are the means around their 10% and 90% points. Its count includes its share of the bonds, so a formally empty shell has one too.", "Energies are from the Fermi level, and states are counted down to −12 eV, or −17 for As 4s and As 4p. A shell may have gaps between its marks, so its centre is a mean and needn't be a level. Weight in a distant band can pull a mark far out, and the centre too.", "Densities of states are of both spins, and are converged to about 5%, except beside narrow peaks and in dips. Those at the Fermi level are averaged over about 0.1 eV, so beside a steep edge they take in its tail.", "The rest of the states lies in shells that aren't named, such as most elements' outer s, or in no orbital, as between the atoms. Most metals' empty p shells aren't projected on, so their neighbours' counts and shares take in part of that weight.", "The empty d shell of Sr is projected on for the shares, and not for the counts.", "The d shell of Sr is wide enough to take in part of the neighbours' states, so its weight at the Fermi level can be too high."], "structure": {"cell": {"a": 4.348, "c": 10.404}, "sites": [["Sr", "2g", 0, 0.5, 0.2634], ["Mg", "1a", 0, 0, 0], ["Cu", "1b", 0.5, 0.5, 0], ["Cu", "2g", 0, 0.5, 0.6183], ["As", "1c", 0.5, 0.5, 0.5], ["As", "1d", 0, 0, 0.5], ["As", "2g", 0, 0.5, 0.8565]], "relaxed_in": "r²SCAN", "starting_structure": "a calculated one from the Alexandria database"}, "values": {"filled_shells": {"Cu 3d": {"electrons_per_atom": 9.8, "centre_eV": -3.1, "lower_mark_eV": -4.3, "upper_mark_eV": -1.8}, "As 4s": {"electrons_per_atom": 1.8, "centre_eV": -11.17, "lower_mark_eV": -12.6, "upper_mark_eV": -6.1}, "As 4p": {"electrons_per_atom": 4.4, "centre_eV": -3.29, "lower_mark_eV": -5.6, "upper_mark_eV": -0.9}}, "states_at_the_fermi_level_per_eV_per_atom": 0.14, "mean_states_per_eV_per_atom_in_ranges_from_the_fermi_level": {"−1.5 to 0 eV": 0.36, "−0.3 to 0 eV": 0.17, "0 to 0.3 eV": 0.11, "0 to 1.5 eV": 0.12}, "shares_at_the_fermi_level_percent": {"As 4p": 58, "Cu 3d": 20, "Sr 4d": 12, "As 4s": 6, "the rest": 5}, "states_at_the_fermi_level_per_eV_per_atom_of_its_element": {"Sr 4d": 0.081, "Cu 3d": 0.093, "As 4s": 0.02, "As 4p": 0.2}}, "ground_state": {"method": "r²SCAN", "program": "our DFT code", "energy_above_hull_meV_per_atom": 32, "magnetic_order": "none"}, "notes_on_the_results": {"notes": ["Within 1.5 eV of the Fermi level the density of states, per eV and atom and averaged over about 0.1 eV, is highest (0.57) at the lower end of that range. Within 1.5 eV of the Fermi level it is lowest (0.094) at +0.60 eV."]}, "run_times": {"this_property": ["Our DFT code, r²SCAN single point with density of states, 2 runs (10 atoms, 256 k-points, 1,575-point k-mesh for the density of states): 22 to 29 s each on 16 vCPUs (AMD EPYC).", "Of these, the runs added for the analysis of the shells (methods run: r²SCAN) used 7.7 vCPU-minutes.", "Of these, the runs added for the analysis of the Fermi level (methods run: r²SCAN) used 5.9 vCPU-minutes.", "A calculation may also rest on runs that weren't added for it."]}}